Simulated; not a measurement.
{"material": "amorphous Al₂O₃ on monolayer MoSe₂", "family": "amorphous insulators on monolayer channels", "design": {"channel": "MoSe2", "host": "Al", "guest": null, "share": 0.5, "nitrogen": 0}, "what": "band alignment of amorphous Al₂O₃ and monolayer MoSe₂, as the mean of 10 stacks", "method": "A stack is periodic, with one perfect trigonal prismatic sheet of 12 formula units between the two faces of a film of the insulator. The film was melted and quenched alone by the learned potential PET-MAD, with every mass set to 25 u, and four hydrogens on each face, which extra anions balance (two H₂O in an oxide). Restraints kept it within 21 Å, the anions apart, and each hydrogen on an anion near its face. That potential, with D3's dispersion, laid the sheet on the film and set the stack's height. Then r²SCAN+rVV10 relaxed its atoms for up to about eight steps at Γ, and r²SCAN at one other k-point lined up the sheet and the film's middle by the potentials at their atoms. The insulator's edges are medians over 6 cells of the glass alone, which PET-MAD quenched and r²SCAN relaxed. They are from PBE0 with 1/ε∞ of exact exchange, in one snapshot of PET-MAD's zero-point and 300 K vibrations. The sheet is cut from the 2H crystal, as r²SCAN+rVV10 relaxes that. Its edges are the free sheet's in HSE06, each moved as spin–orbit coupling moves r²SCAN's. The code is our DFT code, but for the crystal, the spin–orbit shifts and the glass's ε∞, which are VASP's. VASP is version 6.6.1, in our patched build r9 for the channel, and our patched build r10 for the permittivity. Stacks and cells of the glass are tested by their structures, with limits of our own, and those that fail are left out of the means. A stack fails if its film flew apart in the melt, if its film is polarised, if it holds a molecule of N₂, or if it partly crystallised. A cell of the glass fails for either of the last two reasons, and also counts as partly crystallised if neighbouring cations' bond-order vectors q₆ overlap by over 0.5 on average. One with a bond between two anions is also run in r²SCAN on 2×2×2 k-points, and fails unless it has a gap of at least 0.5 eV there. Any that fail several tests are counted under only one. The method's own check against measurements was made without these tests. A film counts as polarised if its ions' formal charges, such as −2 for O, add up to a dipole of over 15 e Å, or if its potential varies by over 1 eV with depth. That potential is r²SCAN's at the atoms, less the bulk glass's, averaged over each of six layers 3 Å deep, and without the part that the two surfaces share in the median of this design's films. PET-MAD gives forces in two ways, as the gradient of its energy and by a quicker direct prediction, which needn't agree with it. The glass alone was quenched with the gradient. The stacks, and the glasses in the method's own check against measurements, were quenched with the direct forces. The optical permittivity is from r²SCAN in VASP.", "check_against_measurements": {"summary": "This method failed its check, against 20 barriers for holes by photoemission on MoS₂ and WS₂ of one or more layers. A change of insulator was 1.31 eV off (root mean square), where 0.5 was allowed and predicting no change gives 1.28. The values were 1.0 eV off, and the worst, one each of TiO₂ and ZnO, 2.5 eV. Three changes of channel on silica were 0.95 eV off, against 0.57. Six conduction edges by internal photoemission were from 0.4 eV too low to 1.4 eV too high. These figures are from before hydrogen was tethered to the anions in the melt. The channel's gap, which the barrier for electrons subtracts, is unchecked, as are the density, the permittivity and the bonds.", "properties": {}}, "caveats": ["A stack has a gap if r²SCAN gives it over 0.3 eV at its one k-point. The others are averaged in, and the mean is unsound if they are the majority.", "By our own rule, a cell is partly crystallised if its cations' strongest Bragg peak is over half a perfect crystal's. Glassy ones have 0.15 to 0.4 of it, and some lie between.", "The hybrid's gaps of these glasses can miss those of real films by about 2 eV either way. Silica's is 9.9 eV against a measured 8.9 (Afanas'ev and Stesmans, 2000).", "The quick quench leaves defects in some films, such as molecules of water, or silicon with under four anions."], "caution": "Some of these results are doubtful; see the notes after them.", "percent_of_stacks_with_a_gap": 100.0, "channel_gap_ev": 1.799, "values": {"electron_barrier_ev": 1.588, "hole_barrier_ev": 3.63, "insulator_gap_ev": 7.017, "density_g_cm3": 3.015, "optical_permittivity": 2.713}, "standard_errors_of_sampling": {"electron_barrier_ev": 0.132, "hole_barrier_ev": 0.153, "insulator_gap_ev": 0.082, "density_g_cm3": 0.067, "optical_permittivity": 0.039}, "standard_deviation_between_stacks_ev": 0.416, "with_the_glass_edges_from": {"r2scan": {"electron_barrier_ev": 0.794, "hole_barrier_ev": 1.731}, "hse06": {"electron_barrier_ev": 1.004, "hole_barrier_ev": 2.587}, "dielectric_dependent_pbe0_at_rest": {"electron_barrier_ev": 1.735, "hole_barrier_ev": 3.821}}, "tests_of_the_structures": {"stacks": {"calculated": 16, "passed": 10, "polarised": 6}, "cells_of_the_glass": {"calculated": 6, "passed": 6}}, "estimate_for_four_sheets": {"how": "No such stack was calculated. Four free sheets' edges are placed by the potentials at their outermost sheet's atoms, in the monolayer's line-up. They are from a 6×6 k-mesh, which can widen the gap by about 0.1 eV.", "electron_barrier_ev": 1.627, "hole_barrier_ev": 3.851, "channel_gap_ev": 1.539}, "definitions": "The barrier for holes is the channel's valence edge less the insulator's, and that for electrons is the insulator's conduction edge less the channel's. By our own rule, the glass's valence edge passes over one filled level for every 20 anions, which in oxides usually puts it 0.2 to 0.7 eV under the highest, and with nitrogen can put it further. Its conduction edge passes over up to as many empty levels that are spread over fewer than ten atoms.", "notes_on_the_results": {"caveats": ["The barriers rest on the dipoles of the film's faces, which the potential and the assumed amount of hydrogen set, and the standard errors leave that out. The potential feels no long-range field, and nothing keeps a film unpolarised. So a stack's barriers are for the film's middle, between faces whose own can differ by up to 1 eV in the stacks that count. An insulator that is grown on a sheet may meet it quite differently, and its screening of the sheet's gap isn't included."]}, "run_times": ["r²SCAN and HSE06 on the channel in our DFT code, 2 runs (3 to 12 atoms): 10 to 58 s each on 16 vCPUs (AMD EPYC).", "melt and quench of the film with PET-MAD, 16 runs (157 atoms): 1,715 to 5,771 s each on 4 vCPUs (AMD EPYC).", "relaxation of the sheet on the film with PET-MAD and D3, 16 runs (193 atoms): 701 to 1,358 s each on 4 vCPUs (AMD EPYC).", "r²SCAN+rVV10 relaxation of the stack in our DFT code, 16 runs (193 atoms): 76 to 397 s each on 16 vCPUs (AMD EPYC, Intel Xeon).", "melt, quench and vibrations of the glass with PET-MAD, on its energy's gradient, 6 runs (125 atoms): 4,815 to 4,886 s each on 4 vCPUs (AMD EPYC).", "r²SCAN relaxation of the glass in our DFT code, 6 runs (125 atoms): 53 to 286 s each on 16 vCPUs (AMD EPYC).", "levels of the glass in our DFT code, once with HSE06 and twice with dielectric-dependent PBE0, 6 runs (125 atoms): 140 to 307 s each on 16 vCPUs (AMD EPYC, Intel Xeon)."]}